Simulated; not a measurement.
{"formula": "Mg2Rh5SnP2", "space_group": "P4/mbm", "property": "Mössbauer parameters", "of": {"nucleus": "119Sn"}, "method": {"name": "r²SCAN", "program": "dft", "known_error": "In our tests its isomer shifts missed 27 measured ones by 0.12 mm/s on average, and its splittings were typically a quarter off, and too large for tin(II)."}, "notes": ["The parameters are for atoms at rest. Velocities are for the γ ray of 23.87 keV. The splitting has the sign of eQVzz, for the excited level's tabulated quadrupole moment Q of −132 mb (Stone, IAEA, INDC(NDS)-0833, 2021).", "The isomer shift is against CaSnO₃ or SnO₂, from the density at the nucleus by a straight line that is fitted to the measured shifts of 27 sites. How well it ranks similar crystals hasn't been tested.", "Spin–orbit coupling is left out, which can move the gradients at and beside Sn. In our tests it moved some heavy elements' by next to nothing, and Bi's in Bi₂Se₃ by over half."], "structure": {"cell": {"a": 9.407, "c": 3.412}, "sites": [["Mg", "4g", 0.1726, 0.6726, 0], ["Rh", "2c", 0, 0.5, 0.5], ["Rh", "8j", 0.0738, 0.2155, 0.5], ["Sn", "2a", 0, 0, 0], ["P", "4g", 0.3736, 0.8736, 0]], "relaxed_in": "r²SCAN", "starting_structure": "a calculated one from the Alexandria database"}, "values": {"sites": {"Sn": {"isomer_shift_mm_per_s": 1.45, "quadrupole_splitting_mm_per_s": -0.08, "Vzz_1e21_V_per_m2": 1.0, "asymmetry": 0, "Vzz_axis": "along c"}}}, "ground_state": {"method": "r²SCAN", "program": "dft", "energy_above_hull_meV_per_atom": 55, "magnetic_order": "none"}, "notes_on_the_results": {"notes": ["By Löwdin's projections, Sn's valence shell holds 1.37 s and 2.96 p electrons, of which the p orbital along the axis of Vzz holds 0.92 electrons, and the two across it 1.02 each on average. These counts move charge from anions to cations, so they compare only between sites with like neighbours, and to about 0.03 electron. In our tests an imbalance of under 0.2 electron followed the gradient poorly. In a few test crystals an s electron was worth about +3.6 mm/s of shift, and a p electron −0.4."]}, "run_times": {"this_property": ["r²SCAN single point with electric field gradients, 2 runs (20 atoms): 19 s (600 k-points) and 20 s (288 k-points) on 16 vCPUs (Intel Xeon).", "r²SCAN single point (20 atoms, 288 k-points): 37 s on 16 vCPUs (Intel Xeon).", "Together these used 20 vCPU-minutes."]}}